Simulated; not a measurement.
{"formula": "La6PSe3S2", "space_group": "C2/m", "property": "electric field gradients and quadrupole couplings", "method": {"name": "r²SCAN+rVV10", "program": "dft", "known_error": "In our tests on 74 crystals, 83 quadrupole couplings of various elements lay typically 10% from the measured ones, and within 25% four times in five, though small ones can be far off."}, "notes": ["The gradients are for atoms at rest. Vzz is the tensor's principal value of largest size. A coupling is the size of eQVzz/h, for the isotope's tabulated quadrupole moment Q (Stone, IAEA, INDC(NDS)-0833, 2021). A site's number counts its element's sites in the structure's order."], "caution": "Some of these results are doubtful; see the notes after them.", "structure": {"cell": {"a": 18.556, "b": 4.234, "c": 8.519, "beta": 104}, "sites": [["La", "4i", 0.1622, 0, 0.0913], ["La", "4i", 0.1703, 0, 0.5734], ["La", "4i", 0.4965, 0, 0.7601], ["P", "2a", 0, 0, 0], ["Se", "2c", 0, 0, 0.5], ["Se", "4i", 0.3332, 0, 0.1677], ["S", "4i", 0.333, 0, 0.6666]], "relaxed_in": "r²SCAN+rVV10", "starting_structure": "a calculated one from the Alexandria database"}, "values": {"sites": {"La1": {"Vzz_1e21_V_per_m2": -4.41, "asymmetry": 0.04, "Vzz_axis": "along its bonds to P and Se", "isotope": "139La", "quadrupole_coupling_size_MHz": 22.0, "highest_NQR_line_MHz": 4.71}, "La2": {"Vzz_1e21_V_per_m2": 0.18, "asymmetry": 0.6, "Vzz_axis": "at 54° to its shortest bond (to S)", "isotope": "139La", "quadrupole_coupling_size_MHz": 0.881, "highest_NQR_line_MHz": 0.182}, "La3": {"Vzz_1e21_V_per_m2": 4.28, "asymmetry": 0.13, "Vzz_axis": "along its bonds to S and Se", "isotope": "139La", "quadrupole_coupling_size_MHz": 21.3, "highest_NQR_line_MHz": 4.56}, "P": {"Vzz_1e21_V_per_m2": 0.3, "asymmetry": 0.85}, "Se1": {"Vzz_1e21_V_per_m2": -1.09, "asymmetry": 0.77}, "Se2": {"Vzz_1e21_V_per_m2": -0.6, "asymmetry": 0.63}, "S": {"Vzz_1e21_V_per_m2": -0.26, "asymmetry": 0.77, "isotope": "33S", "quadrupole_coupling_size_MHz": 0.434, "highest_NQR_line_MHz": 0.237}}}, "ground_state": {"method": "r²SCAN+rVV10", "program": "dft", "energy_above_hull_meV_per_atom": 2, "magnetic_order": "none"}, "notes_on_the_results": {"notes": ["At La2, a coarser mesh of k-points changes the gradient by 11%.", "At P, Se1, Se2 and S, a coarser mesh of k-points may change the gradient by up to a quarter, or by 0.04 × 10²¹ V/m² where it is small.", "Where the asymmetry is near 1, Vzz's sign and axis say little."]}, "run_times": {"this_property": ["r²SCAN+rVV10 single point with electric field gradients, 2 runs (12 atoms): 21 s (288 k-points) and 33 s (600 k-points) on 16 vCPUs (AMD EPYC)."]}}